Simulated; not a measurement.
{"material": "bilayer Ta₂CS₂", "family": "van der Waals bilayers", "design": {"layer": "Ta2CS2"}, "joint": "bilayer Ta₂CS₂", "method": "Two layers in vacuum, at 0 K, with their atoms and lattice relaxed in r²SCAN+rVV10 (PAW, 500 eV, and 700 eV for the lattice). They are also pressed up to 1.2 Å closer and relaxed again, and the lower minimum is kept. Stiffnesses are those between the layers' centres of mass, with each plane of atoms free to move as a whole, and that for shear is the mean of two directions. The parted layers keep the joint's lattice. Where a crystal has two unlike gaps that alternate, only one is calculated. Band gaps are found on a k-mesh, where any spin–orbit shift is r²SCAN's, and any shift to HSE06 is interpolated from a mesh that may be coarser. Energies and forces have no spin–orbit coupling or dipole correction. No other stacking, magnetic order or charge-density wave is sought.", "check_against_measurements": {"summary": "Against the shear modes of few-layer graphene, hBN and 18 stacks of chalcogenides, measured by Raman scattering or pump and probe, the mean shear stiffness was 38% off in a change between two of them, and it met the check's bar only without Bi₂Te₃ (Zhao et al., 2014), which had been set aside beforehand. It was too low in every case, and by 26 to 62% in the tellurides, among them MnBi₂Te₄ (Bartram et al., 2022), the only magnet or ternary, and one crystal's softer direction was threefold off (Froehlicher et al., 2017). Against breathing modes the normal stiffness was too low in 17 of 20 crystals, and most of its error is from Bi₂Te₃ and MnBi₂Te₄, whose measurements others contradict. The gap was 0.15 Å wider on average than 26 bulk crystals' (Crystallography Open Database), or 0.08 Å without the four whose outermost atoms are pnictogens. The work of separation missed its bar, and at 0.19 J/m² off in a change did no better than predicting none.", "properties": {"shear stiffness": {"bar": "met", "least_change_taken_as_resolved": "40%"}, "normal stiffness": {"bar": "missed, with an error in a change of 76% on all 20 crystals, against a bar of 28%, and 104% for predicting no change", "least_change_taken_as_resolved": "80%"}, "gap between the layers": {"bar": "missed, with an error in a change of 0.33 Å, against a bar of 0.15, and 0.64 for predicting no change", "least_change_taken_as_resolved": "0.35 Å"}}, "failed": {"work of separation": "an error in a change of 0.19 J/m², against a bar of 0.10 and 0.19 for predicting no change"}}, "start": "The layers began as they lie in a library's structure of the crystal, which a learned potential had relaxed. Their gap began at 3.73 Å. Once relaxed, they were pressed 1.2 Å closer and relaxed again, which led to the same energy, within 0.002 J/m².", "spins": "The calculation has no spin polarisation.", "k_mesh": [19, 19], "values": {"normal_stiffness_GPa_per_nm": 79.7, "breathing_mode_per_cm": 23.9, "breathing_mode_share_of_rigid_motion": 1.0, "shear_stiffness_GPa_per_nm": 20.3, "shear_modes_per_cm": [12.1, 12.1], "gap_between_outermost_nuclei_angstrom": 3.058, "nearest_atoms": "S–S", "nearest_distance_angstrom": 3.6, "work_of_separation_J_per_m2": 0.389, "rigid_pull_angstrom_and_J_per_m2": [[-0.36, 0.0815], [-0.18, 0.0166], [0.0, 0.0], [0.18, 0.0111], [0.36, 0.0367], [0.54, 0.0686], [0.72, 0.1017], [0.9, 0.1335], [1.08, 0.1626]], "one_layer_as_it_lies_in_the_joint": {"method": "r²SCAN+rVV10 without spin–orbit coupling", "band_gap_eV": 0}, "bilayer": {"method": "r²SCAN+rVV10 without spin–orbit coupling", "band_gap_eV": 0}}, "structure_before_relaxing": {"lattice_angstrom": [[3.2777, 0.0, 0.0], [-1.6389, 2.8386, 0.0], [0.0, 0.0, 29.16]], "symbols": ["Ta", "Ta", "C", "S", "S", "Ta", "Ta", "C", "S", "S"], "positions_angstrom": [[1.639, 0.946, 8.709], [0.0, 1.892, 11.077], [0.0, 0.0, 9.893], [0.0, 1.892, 7.071], [1.639, 0.946, 12.715], [1.639, 0.946, 18.083], [0.0, 1.892, 20.451], [0.0, 0.0, 19.267], [0.0, 1.892, 16.445], [1.639, 0.946, 22.089]], "layer": [0, 0, 0, 0, 0, 1, 1, 1, 1, 1]}, "structure": {"lattice_angstrom": [[3.2741, 0.0, 0.0], [-1.637, 2.8354, 0.0], [0.0, 0.0, 29.16]], "symbols": ["Ta", "Ta", "C", "S", "S", "Ta", "Ta", "C", "S", "S"], "positions_angstrom": [[1.637, 0.945, 9.083], [0.0, 1.89, 11.443], [0.0, 0.0, 10.262], [0.0, 1.89, 7.475], [1.637, 0.945, 13.051], [1.637, 0.945, 17.717], [0.0, 1.89, 20.077], [0.0, 0.0, 18.898], [0.0, 1.89, 16.109], [1.637, 0.945, 21.685]], "layer": [0, 0, 0, 0, 0, 1, 1, 1, 1, 1]}, "run_times": ["r²SCAN+rVV10 relaxation of the lattice in the DFT code, 2 runs (10 atoms): 57 to 58 s each on 16 vCPUs (AMD EPYC).", "r²SCAN+rVV10 relaxation (10 atoms): 6 s on 16 vCPUs (AMD EPYC).", "r²SCAN+rVV10 relaxation, 2 runs (5 atoms): 48 to 49 s each on 4 vCPUs (Intel Xeon).", "r²SCAN+rVV10 single points, 6 runs (10 atoms): 57 to 575 s each on 16 vCPUs (AMD EPYC, Intel Xeon).", "r²SCAN+rVV10 band edges, 2 runs (5 to 10 atoms): 7 to 9 s each on 16 vCPUs (Intel Xeon)."]}